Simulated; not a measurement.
{"formula": "Sr2Cu2In", "space_group": "Immm", "property": "plasma frequency and Fermi velocity", "method": {"name": "r²SCAN", "program": "The DFT code and BoltzTraP2 26.3.1", "known_error": "In our tests on 28 metals, its plasma frequencies missed the measured ones by 13% in the median and were mostly too high, most of all in the magnets Fe and FeSn, at 1.7 and 2.6 times the measured."}, "notes": ["BoltzTraP2 interpolated the bands from 2158 irreducible k-points. The sums over the Fermi surface are at 300 K, without spin–orbit coupling. The plasma frequency is Drude's, unscreened. All electrons are taken to have one mean free path λ, which isn't calculated. Correlations that make electrons heavier are left out."], "structure": {"cell": {"a": 4.445, "b": 6.002, "c": 9.565}, "sites": [["Sr", "4i", 0, 0, 0.2988], ["Cu", "4g", 0, 0.2867, 0], ["In", "2b", 0, 0.5, 0.5]], "relaxed_in": "r²SCAN", "starting_structure": "a calculated one from the Alexandria database"}, "values": {"plasma_frequency_eV": 3.77, "rms_fermi_velocity_1e5_m_per_s": 5.31, "resistivity_times_mean_free_path_1e-16_ohm_m2": 20.9, "lowest_plasma_frequency_eV": 2.6, "highest_plasma_frequency_eV": 4.72, "resistivity_times_mean_free_path_along_best_axis_1e-16_ohm_m2": 14.9, "resistivity_times_mean_free_path_along_worst_axis_1e-16_ohm_m2": 36.7}, "ground_state": {"method": "r²SCAN", "program": "dft", "energy_above_hull_meV_per_atom": 51, "magnetic_order": "none"}, "notes_on_the_results": {"notes": ["The plasma frequency is 4.72 eV along a, 3.70 along b and 2.60 along c, with a root mean square of 3.77. On their own k-mesh, these sums have 0.49 states per eV and atom at the Fermi level.", "The resistivity times λ is 14.9 × 10⁻¹⁶ Ω m² along a, 20.5 along b and 36.7 along c, with a harmonic mean of 20.9."]}, "run_times": {"this_property": ["r²SCAN single point with band energies (5 atoms, 432 k-points, bands at 112 k-points): 18 s on 4 vCPUs (AMD EPYC).", "r²SCAN single point with band energies, 6 runs (5 atoms, 432 k-points): from 9 s (bands at 298 k-points) to 20 s (bands at 2,158 k-points) on 16 vCPUs (AMD EPYC), summing to 77 s.", "BoltzTraP2, band interpolation and Boltzmann transport, 4 runs (5 atoms, 4 bands): from 7 s (112 irreducible k-points) to 27 s (2,158 irreducible k-points) on 4 vCPUs (Intel Xeon), summing to 56 s.", "Together these used 25 vCPU-minutes."]}}